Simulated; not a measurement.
{"formula": "Mn2P2O7", "space_group": "C2/m", "property": "the electronic and static permittivities, Born charges and optical vibrations at Γ", "method": {"name": "the dielectric response, starting from the crystal as relaxed in HSE06", "program": "our DFT code", "run_in": "HSE06", "as_run": ["Our DFT code calculated the response to a field and the vibrations at Γ by perturbation theory in HSE06, for the relaxed crystal, in its magnetic order. The force constants come from a coarser k-mesh than usual, on which soft polar vibrations come out too soft."], "by_quantity": ["birefringence: HSE06, of the electrons alone, at long wavelengths; in size", "refractive index: HSE06, of the electrons alone, at long wavelengths"], "in_general": "Perturbation theory gives the electronic permittivity and, except in most magnets, the Born charges. Where it can't take the ground state's functional, another stands in. Harmonic vibrations give the ions' part. Against measurements, r²SCAN's electronic permittivity was typically 5% off (HSE06's 2%), at worst 31% high or 66% low, and the top frequency 3%. Across 120 crystals, r²SCAN's static permittivity was typically 4% off below 20, and 21% above. Our DFT code gives the electrons' response and force constants. A repeat uses VASP. Our own scripts take slopes where runs give only forces or Berry phases, impose symmetry and sum rules, find the modes, and apply Gonze and Lee's formulas."}, "notes": ["Our DFT code calculated the response to a field and the vibrations at Γ by perturbation theory in HSE06, for the relaxed crystal, in its magnetic order. The force constants come from a coarser k-mesh than usual, on which soft polar vibrations come out too soft."], "values": {"electronic_permittivity": 2.89, "static_permittivity": 9.5, "refractive_index": 1.699, "birefringence": 0.024, "lowest_optical_vibration_at_Γ_in_cm⁻¹": 95, "highest_vibration_at_Γ_without_the_longitudinal_shift_in_cm⁻¹": 1123, "highest_vibration_at_Γ_with_the_longitudinal_shift_in_cm⁻¹": 1231}, "structure": {"cell": {"a": 6.644, "b": 8.598, "c": 4.566, "beta": 102.87}, "sites": [["Mn", "4g", 0, 0.3098, 0], ["P", "4i", 0.2155, 0, 0.4079], ["O", "2c", 0, 0, 0.5], ["O", "4i", 0.373, 0, 0.7057], ["O", "8j", 0.2242, 0.1468, 0.2252]], "relaxed_in": "HSE06", "starting_structure": "a calculated one from the Materials Project"}, "notes_on_the_results": {"notes": ["Electronic permittivity ε∞, with the ions held: 2.89 along b, and from 2.85 to 2.93 in the plane of a and c, with a mean of 2.89. Well below the gap and above the vibrations, the mean gives a refractive index of 1.699, and the birefringence is 0.024.", "Born charges in e, as means over directions: Mn +2.49, P +3.92 (principal values +3.62, +3.88 and +4.27), O1 −2.08 (principal values −4.26, −1.02 and −0.95), O2 −1.82 (principal values −2.73, −1.50 and −1.24), O3 −1.77 (principal values −2.63, −1.57 and −1.12).", "Static permittivity, with the ions free and the cell held: 7.52 along b, and from 7.56 to 13.3 in the plane of a and c, with a mean of 9.46. Of the 6.58 that the ions add to the mean, 2.40 comes from the vibration at 141 cm⁻¹ (kinetic energy 53% Mn and 39% O), 0.98 from that at 246 cm⁻¹ (53% Mn and 38% O) and 0.56 from that at 289 cm⁻¹ (52% O and 39% Mn). The lowest vibration that adds 0.1 or more is at 95 cm⁻¹ (89% O), and adds 0.37. The polar vibrations' mean frequency, weighted by what each adds and taken over inverse squares, is 171 cm⁻¹.", "Optical vibrations at Γ, without the longitudinal shift, run from 95 to 1123 cm⁻¹, and number 30. The lowest one's kinetic energy is 89% O, and the highest one's 92% O. With the field that a long polar wave brings, the highest frequency in any direction is 1231 cm⁻¹, and that vibration's kinetic energy is 59% O and 41% P."]}, "run_times": {"this_calculation": ["Our DFT code, HSE06 DFPT Γ-point phonons with their ground state (22 atoms, 20 k-points, spin-polarised): 33 min on 32 vCPUs (AMD EPYC).", "Our DFT code, HSE06 single point (22 atoms, 12 k-points, spin-polarised): 19 s on 16 vCPUs (AMD EPYC).", "Our DFT code, HSE06 DFPT permittivity and Born charges with their ground state (22 atoms, 12 k-points, spin-polarised): 13 min on 16 vCPUs (Intel Xeon).", "Together these used 21 vCPU-hours."]}}